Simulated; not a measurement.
{"formula": "Tl2ThI4Br2", "space_group": "C2/m", "property": "refractive index and optical absorption", "method": {"name": "r²SCAN with spin–orbit coupling, by independent particles, with the shift that would give HSE06's gap without the coupling, and without excitons, local fields or phonons", "program": "dft", "known_error": "In our tests it missed 15 measured gaps of compounds of Tl, Pb or Bi by 0.4 eV on average, mostly too low, and eight refractive indices were 4% too high."}, "notes": ["Each transition is smeared by 0.1 eV, which limits how well an onset is placed.", "In our tests on five halides of Tl or Pb, HSE06's gap with the coupling was 0.4 to 1.0 eV narrower than the measured one.", "The remaining notes are on the crystal's structure and ground state.", "Without spin–orbit coupling, the gap in r²SCAN+rVV10 of a halide of Tl or Pb is typically about 10% too narrow.", "With spin–orbit coupling a gap in r²SCAN+rVV10 is usually too narrow, so it needn't be nearer the real one than the gap without."], "values": {"refractive_index_at_long_wavelengths": 2.17, "electronic_permittivity": 4.71, "refractive_index_at_589_nm": 2.29, "refractive_index_at_589_nm_by_polarisation": {"at 21° from a": 2.24, "along b": 2.29, "at 15° from c": 2.33}, "birefringence_at_long_wavelengths": 0.073, "birefringence_at_589_nm": 0.091, "abbe_number": 13, "onset_of_direct_absorption_at_1_per_μm_eV": 3.43, "onset_above_band_gap_eV": 0.24, "onset_of_direct_absorption_at_10_per_μm_eV": 3.81, "direct_absorption_at_589_nm_per_μm": 0, "efficiency_of_an_ideal_solar_cell_0.5_μm_thick_by_direct_absorption_percent": 1.5}, "structure": {"cell": {"a": 13.425, "b": 8.23, "c": 8.213, "beta": 126.2}, "sites": [["Tl", "4i", 0.2387, 0, 0.728], ["Th", "2a", 0, 0, 0], ["I", "8j", 0.0531, 0.2591, 0.3115], ["Br", "4i", 0.2499, 0, 0.1509]], "relaxed_in": "r²SCAN+rVV10", "starting_structure": "a calculated one from the Alexandria database"}, "ground_state": {"method": "r²SCAN+rVV10", "program": "dft", "energy_above_hull_meV_per_atom": 41, "magnetic_order": "none"}, "notes_on_the_results": {"notes": ["Every transition is moved up by 0.45 eV, which without the coupling would make the least direct gap 3.80 eV, as in HSE06. The coupling narrows r²SCAN's least direct gap by 0.45 eV, to 2.90 eV, which the shift makes 3.35 eV. It narrows r²SCAN's band gap by 0.40 eV, and the same change turns the 3.59 eV in HSE06 into 3.19 eV.", "Some polarisation reaches 1 per μm at 3.36 eV, and at 3.54 eV all of them do, a spread of 0.18 eV. The first polarisation lies along b and the last nearly perpendicular to the bc plane, 90° apart.", "Up to 10 eV, the mean ε₂, smoothed by 0.1 eV, has peaks of 7.1 at 4.9 eV and 4.9 at 7.1 eV.", "Sunlight (AM1.5G) offers 1.1 mA/cm² above the band gap of 3.19 eV, of which a film 500 nm thick on a mirror, with no reflection at its front, absorbs 0.6 by direct transitions. With only the radiative loss of a perfect absorber with that gap, a film's efficiency would be 1.5%.", "Without the coupling, by the same functional and shift, absorption would reach 1 per μm at 3.91 eV, which is 0.32 eV above its band gap of 3.59 eV; the spread between polarisations would be 0.21 eV; the index at 589 nm would be 2.25; the Abbe number would be 15.0; a film's efficiency would be 0.1%."]}, "run_times": {"this_property": ["r²SCAN single point, 2 runs (9 atoms): 17 s (3×3×3 k-mesh) and 20 s (5×5×5 k-mesh) on 4 vCPUs.", "r²SCAN single point with band energies (9 atoms, 3×3×3 k-mesh, bands at 73 k-points): 15 s on 16 vCPUs (Intel Xeon).", "r²SCAN single point with band energies (9 atoms, 3×3×3 k-mesh, bands at 20 k-points): 30 s on 4 vCPUs (Intel Xeon).", "HSE06 single point with band energies (9 atoms, 16 k-points, bands at 5 k-points): 31 s on 16 vCPUs (Intel Xeon).", "r²SCAN+SOC single point with band energies (9 atoms, 3×3×3 k-mesh, with a search for the band edges over many further k-points): 21 s on 16 vCPUs (Intel Xeon).", "r²SCAN+SOC single point with independent-particle optics (9 atoms, 3×3×3 k-mesh, 9×9×9 k-mesh for the optics, 268 bands): 9.9 min on 16 vCPUs (Intel Xeon).", "r²SCAN single point with independent-particle optics (9 atoms, 3×3×3 k-mesh, 9×9×9 k-mesh for the optics, 134 bands): 88 s on 16 vCPUs (Intel Xeon).", "r²SCAN single point with independent-particle optics (9 atoms, 48 k-points, 134 bands, k·p interpolation between the k-points): 1.7 min on 4 vCPUs (AMD EPYC).", "Together these used 3.5 vCPU-hours."]}}